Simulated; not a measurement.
{"formula": "TaPtTe5", "space_group": "Cmcm", "property": "Seebeck coefficient against doping and temperature", "of": {"carriers": "electrons"}, "method": {"name": "Boltzmann equation at a constant relaxation time, on HSE06's bands with spin–orbit coupling, as our own script fitted them to its levels and r²SCAN's", "program": "The DFT code and BoltzTraP2 26.3.1", "known_error": "In our tests on five undoped semimetals at 300 K, it had the wrong sign in two, and missed the measured coefficients by 8 to 79 μV/K, while it gave another, Fe₂VAl, a false gap of about 1 eV. In later tests with the DFT code on ScAs and WSi₂, whose bands overlap by over 1 eV, it had the right signs, and missed their small coefficients by up to 7 μV/K. Our only test on a doped crystal whose bands overlap by over 0.1 eV in r²SCAN was Cu₃SbSe₄, which is really a semiconductor, and there it missed measured coefficients by up to 370 μV/K."}, "notes": ["Each mass is that of one parabolic band with as many electrons and the same conductivity or Seebeck coefficient. Those are of the electrons alone, and count the undoped crystal's own among them. The Seebeck mass is null where no such band was found.", "While one sign of carrier conducts, the coefficient depends on how the relaxation time changes with energy, and not on its length. The second set of values has scattering in proportion to the density of states, which in doped crystals missed measurements by more, nearly always falling short, and sometimes had the wrong sign. Among undoped semimetals it had the measured sign in CoSi, NbP, NbAs, TaAs and ScAs, but on r²SCAN's bands not in Fe₂VAl.", "Doping only moves the Fermi level in the static crystal's bands, which is crude at 10²¹ per cm³. Phonon drag and polarons are left out, and whether the crystal can be so doped or so heated isn't calculated."], "caution": "Some of these results are doubtful; see the notes after them.", "values": {"seebeck_coefficient_microvolt_per_K": null}, "structure": {"cell": {"a": 3.746, "b": 13.607, "c": 15.502}, "sites": [["Pt", "4a", 0, 0, 0], ["Ta", "4c", 0, 0.4898, 0.25], ["Te", "4c", 0, 0.8334, 0.25], ["Te", "8f", 0, 0.0999, 0.1483], ["Te", "8f", 0, 0.3918, 0.0806]], "relaxed_in": "r²SCAN+rVV10", "starting_structure": "a calculated one from the Materials Project"}, "ground_state": {"method": "r²SCAN+rVV10", "program": "dft", "energy_above_hull_meV_per_atom": 0, "magnetic_order": "none"}, "notes_on_the_results": {"notes": ["The interpolation misses further points by about 14 meV, which is more than our check allows. So the figures are only a guide, and aren't counted as this crystal's values.", "The bands are r²SCAN's, corrected by a fit to HSE06's own levels at 48 k-points. Near the edges the fit misses a point that is left out of it by about 3 meV, on average.", "The bands have an overlap of 2.32 eV, against an overlap of 2.03 eV in r²SCAN with spin–orbit coupling. A narrow gap or an overlap can change much with the method, and these results with it. HSE06 was made self-consistent on a thin k-mesh, which can widen a narrow gap by about 0.05 eV.", "Within 0.3 eV of their bottom, the conduction bands have minima at the zone-boundary point k = (0.5, 0.5, 0.5) (2 valleys). Here k is in the reciprocal axes of the conventional cell. Valleys with a barrier of under 15 meV between them count as one.", "BoltzTraP2 interpolated the bands from 689 k-points that symmetry leaves distinct, and misses further points in and around the overlap by about 14 meV.", "If the real crystal has a gap, even HSE06 may leave it too narrow or closed, since the structure was relaxed without one, which can move the bonds that set it.", "The undoped crystal's own electrons and holes change the coefficient by 10 μV/K or more up to 10²⁰ per cm³ at 300 K, up to 10²⁰ at 600 K and up to 10²¹ at 900 K, and the second set's often at heavier doping and lower temperature too. Those values, of which some even have their sign reversed, hang on the overlap, and on giving electrons and holes the same relaxation time.", "The undoped values hang on the overlap, and the coefficient above all on the assumption that electrons and holes have the same relaxation time.", "The values without an axis are for grains of all orientations side by side. It can conduct under 5% as well along b as it does at best, so the coefficient there is of little use, and a few carriers of the other sign can set it.", "No doping that was calculated gives the coefficient the carriers' own sign, so they have no power factor."]}, "run_times": {"this_property": ["r²SCAN single point (14 atoms, 24 k-points): 10 s on 4 vCPUs (AMD EPYC).", "r²SCAN single point (14 atoms, 324 k-points): 14 s on 16 vCPUs (AMD EPYC).", "r²SCAN single point with band energies (14 atoms, 225 k-points, bands at 130 k-points): 23 s on 16 vCPUs (AMD EPYC).", "r²SCAN+SOC single point with band energies, 16 runs (14 atoms, 160 k-points): from 44 s (bands at 4 k-points) to 1.7 min (bands at 62 k-points) on 16 vCPUs (AMD EPYC), summing to 22 min.", "Gaussian-process model of a hybrid's correction to the bands, 4 runs: 1 to 2 s each on 4 vCPUs (AMD EPYC), summing to 6 s.", "HSE06+SOC single point with band energies, 7 runs (14 atoms, 12 k-points, bands at 6 k-points, light settings): 85 s to 1.8 min each on 32 vCPUs (AMD EPYC), summing to 11 min.", "BoltzTraP2, band interpolation and Boltzmann transport (14 atoms, 26 bands, 689 irreducible k-points): 34 s on 4 vCPUs (AMD EPYC).", "BoltzTraP2, band interpolation and search for valleys (14 atoms, 26 bands, 689 irreducible k-points): 17 s on 4 vCPUs (AMD EPYC).", "Together these used 12 vCPU-hours."]}}